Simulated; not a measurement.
{"formula": "CuCoPdS4", "space_group": "Imma", "property": "electric field gradients and quadrupole couplings", "method": {"name": "r²SCAN", "program": "dft", "known_error": "In our tests on 74 crystals, 83 quadrupole couplings of various elements lay typically 10% from the measured ones, and within 25% four times in five, though small ones can be far off."}, "notes": ["The gradients are for atoms at rest. Vzz is the tensor's principal value of largest size. A coupling is the size of eQVzz/h, for the isotope's tabulated quadrupole moment Q (Stone, IAEA, INDC(NDS)-0833, 2021). A site's number counts its element's sites in the structure's order.", "The remaining notes are on the crystal's structure and ground state.", "r²SCAN puts Cu's and Ag's filled d levels too high, so such a compound's gap is typically 0.6 to 1.1 eV too narrow, and can close."], "caution": "Some of these results are doubtful; see the notes after them.", "values": {"sites": {"Cu": {"Vzz_1e21_V_per_m2": -0.16, "asymmetry": 0.83, "Vzz_axis": "along b", "isotope": "63Cu", "quadrupole_coupling_size_MHz": 0.83, "highest_NQR_line_MHz": 0.46}, "Pd": {"Vzz_1e21_V_per_m2": null}, "Co": {"Vzz_1e21_V_per_m2": -2.97, "asymmetry": 0.24, "isotope": "59Co", "quadrupole_coupling_size_MHz": 30.1, "highest_NQR_line_MHz": 6.42}, "S1": {"Vzz_1e21_V_per_m2": 4.32, "asymmetry": 0.02, "isotope": "33S", "quadrupole_coupling_size_MHz": 7.25, "highest_NQR_line_MHz": 3.62}, "S2": {"Vzz_1e21_V_per_m2": -4.09, "asymmetry": 0.13, "isotope": "33S", "quadrupole_coupling_size_MHz": 6.86, "highest_NQR_line_MHz": 3.44}}}, "structure": {"cell": {"a": 6.787, "b": 6.916, "c": 9.705}, "sites": [["Cu", "4e", 0, 0.25, 0.6287], ["Pd", "4a", 0, 0, 0], ["Co", "4c", 0.25, 0.25, 0.25], ["S", "8h", 0, 0.0299, 0.2454], ["S", "8i", 0.2388, 0.25, 0.0175]], "relaxed_in": "r²SCAN", "starting_structure": "a guess, made by putting other elements into a known structure and scaling its cell"}, "ground_state": {"method": "r²SCAN", "program": "dft", "energy_above_hull_meV_per_atom": 0, "magnetic_order": "none"}, "notes_on_the_results": {"notes": ["In 10²¹ V/m², Vzz comes out as −4.21 (asymmetry 0.03) at Pd. That isn't given as a value, since it's what is left of large parts that cancel, on which our codes have disagreed.", "By Löwdin's projections, Cu's d orbitals hold 9.69 electrons, and dxy + dx²−y² − (dxz + dyz)/2 − dz² is +0.02, with z along the axis of Vzz. These counts move charge from anions to cations, so they compare only between sites with like neighbours, and to about 0.03 electron. A positive imbalance makes Vzz more positive, but uneven p orbitals, which aren't counted, often outweigh it.", "At Co, S1 and S2, a coarser mesh of k-points may change the gradient by up to a quarter, or by 0.04 × 10²¹ V/m² where it is small.", "Where the asymmetry is near 1, Vzz's sign and axis say little."]}, "run_times": {"this_property": ["r²SCAN single point with electric field gradients, 2 runs (14 atoms): 12 s (400 k-points) and 20 s (800 k-points) on 16 vCPUs (AMD EPYC).", "r²SCAN single point (14 atoms, 400 k-points): 15 s on 16 vCPUs (AMD EPYC).", "Together these used 13 vCPU-minutes."]}}